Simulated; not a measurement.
{"material": "amorphous Y₀.₆Hf₀.₄O₁.₄₆N₀.₁₆ on monolayer WS₂", "family": "amorphous insulators on monolayer channels", "design": {"channel": "WS2", "host": "Y", "guest": "Hf", "share": 0.4, "nitrogen": 0.1}, "what": "band alignment of amorphous Y₀.₆Hf₀.₄O₁.₄₆N₀.₁₆ and monolayer WS₂, as the mean of 15 stacks", "method": "A stack is periodic, with one perfect trigonal prismatic sheet of 12 formula units between the two faces of a film of the insulator. The film was melted and quenched alone by the learned potential PET-MAD, with every mass set to 25 u, and four hydrogens on each face, which extra anions balance (two H₂O in an oxide). Restraints kept it within 21 Å, the anions apart, and each hydrogen on an anion near its face. That potential, with D3's dispersion, laid the sheet on the film and set the stack's height. Then r²SCAN+rVV10 relaxed its atoms for up to about eight steps at Γ, and r²SCAN at one other k-point lined up the sheet and the film's middle by the potentials at their atoms. The insulator's edges are medians over 6 cells of the glass alone, which PET-MAD quenched and r²SCAN relaxed. They are from PBE0 with 1/ε∞ of exact exchange, in one snapshot of PET-MAD's zero-point and 300 K vibrations. The sheet is cut from the 2H crystal, as r²SCAN+rVV10 relaxes that. Its edges are the free sheet's in HSE06, each moved as spin–orbit coupling moves r²SCAN's. The code is our DFT code, but for the crystal, the spin–orbit shifts and the glass's ε∞, which are VASP's. The optical permittivity is from r²SCAN in VASP.", "check_against_measurements": {"summary": "This method failed its check, against 20 barriers for holes by photoemission on MoS₂ and WS₂ of one or more layers. A change of insulator was 1.31 eV off (root mean square), where 0.5 was allowed and predicting no change gives 1.28. The values were 1.0 eV off, and the worst, one each of TiO₂ and ZnO, 2.5 eV. Three changes of channel on silica were 0.95 eV off, against 0.57. Six conduction edges by internal photoemission were from 0.4 eV too low to 1.4 eV too high. These figures are from before hydrogen was tethered to the anions in the melt. The channel's gap, which the barrier for electrons subtracts, is unchecked, as are the density, the permittivity and the bonds.", "properties": {}}, "caveats": ["The barriers rest on the dipoles of the film's faces, which the potential and the assumed amount of hydrogen set, and the standard errors leave that out. The potential feels no long-range field, and nothing keeps a film unpolarised. So a stack's barriers are for the film's middle, between faces whose own can differ by 2 eV. An insulator that is grown on a sheet may meet it quite differently, and its screening of the sheet's gap isn't included.", "A stack has a gap if r²SCAN gives it over 0.3 eV at its one k-point. The others are averaged in, and the mean is unsound if they are the majority.", "By our own rule, a cell is partly crystallised if its cations' strongest Bragg peak is over half a perfect crystal's. Glassy ones have 0.15 to 0.4 of it, and some lie between.", "The hybrid's gaps of these glasses can miss those of real films by about 2 eV either way. Silica's is 9.9 eV against a measured 8.9 (Afanas'ev and Stesmans, 2000).", "The quick quench leaves defects in some films, such as molecules of water, or silicon with under four anions."], "against_photoemission": "This very pair wasn't compared. In the check's Y₂O₃ on monolayer WS₂, the barrier for holes is 1.40 eV below one group's measured value. Nitrogen moves the valence edge, and this design may miss by another amount.", "percent_of_stacks_with_a_gap": 100.0, "channel_gap_ev": 2.09, "values": {"electron_barrier_ev": 2.778, "hole_barrier_ev": 0.283, "insulator_gap_ev": 5.151, "density_g_cm3": 6.776, "optical_permittivity": 4.233}, "standard_errors_of_sampling": {"electron_barrier_ev": 0.123, "hole_barrier_ev": 0.102, "insulator_gap_ev": 0.087, "density_g_cm3": 0.041, "optical_permittivity": 0.038}, "standard_deviation_between_stacks_ev": 0.286, "with_the_glass_edges_from": {"r2scan": {"electron_barrier_ev": 2.264, "hole_barrier_ev": -0.654}, "hse06": {"electron_barrier_ev": 2.546, "hole_barrier_ev": -0.095}, "dielectric_dependent_pbe0_at_rest": {"electron_barrier_ev": 2.864, "hole_barrier_ev": 0.236}}, "partly_crystallised_but_counted_with_the_rest": {"stacks": "4 of 15", "cells_of_the_glass": "1 of 6"}, "estimate_for_four_sheets": {"how": "No such stack was calculated. Four free sheets' edges are placed by the potentials at their outermost sheet's atoms, in the monolayer's line-up. They are from a 6×6 k-mesh, which can widen the gap by about 0.1 eV.", "electron_barrier_ev": 2.813, "hole_barrier_ev": 0.664, "channel_gap_ev": 1.674}, "definitions": "The barrier for holes is the channel's valence edge less the insulator's, and that for electrons is the insulator's conduction edge less the channel's. By our own rule, the glass's valence edge passes over one filled level for every 20 anions, which in oxides usually puts it 0.2 to 0.7 eV under the highest, and with nitrogen can put it further. Its conduction edge passes over up to as many empty levels that are spread over fewer than ten atoms.", "run_times": ["r²SCAN and HSE06 on the channel in our DFT code, 2 runs (3 to 12 atoms): 22 to 28 s each on 16 vCPUs (AMD EPYC, Intel Xeon).", "melt, quench and vibrations of the glass with PET-MAD, 6 runs (97 atoms): 1,439 to 2,413 s each on 4 vCPUs (AMD EPYC).", "r²SCAN relaxation of the glass in our DFT code, 6 runs (97 atoms): 101 to 722 s each on 16 vCPUs (AMD EPYC, Intel Xeon).", "levels of the glass in our DFT code, once with HSE06 and twice with dielectric-dependent PBE0, 6 runs (97 atoms): 387 to 1,169 s each on 16 vCPUs (AMD EPYC, Intel Xeon).", "melt and quench of the film with PET-MAD, 16 runs (122 atoms): 1,320 to 3,031 s each on 4 vCPUs (AMD EPYC).", "relaxation of the sheet on the film with PET-MAD and D3, 16 runs (158 atoms): 363 to 605 s each on 4 vCPUs (AMD EPYC).", "r²SCAN+rVV10 relaxation of the stack in our DFT code, 15 runs (158 atoms): 81 to 156 s each on 16 vCPUs (AMD EPYC, Intel Xeon).", "r²SCAN+rVV10 relaxation of the stack in our DFT code, with no result as it stopped with an error, 2 runs: 309 to 461 s each on 16 vCPUs (AMD EPYC)."]}